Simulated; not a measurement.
{"formula": "RbPu(SO4)2", "space_group": "P2/c", "property": "Bader charges", "method": {"name": "r²SCAN+U (U = 1 eV on Pu), with Bader's analysis of the density", "program": "our DFT code", "known_error": "In our tests on over 100 crystals, our DFT code's and VASP's mean charges of an element differed by 0.01 e in the median, and by about 0.3 e at most, in perchlorates, where our DFT code's match a calculation with all the electrons."}, "notes": ["A Bader charge is not an oxidation state: in a salt it's usually smaller, and in an alloy it also counts how the atoms share the space.", "Our own script averages the atoms' charges, and gives any maximum of the density on a bond between two like atoms of a non-metal or metalloid to those atoms.", "The values leave out spin–orbit coupling.", "The remaining notes are on the crystal's structure and ground state.", "With spin–orbit coupling a gap in r²SCAN+U is usually too narrow, so it needn't be nearer the real one than the gap without.", "r²SCAN+U can choose the wrong magnetic order, or give one to a crystal that really has none."], "caution": "The crystal's structure or ground state is in some doubt; see the notes after the results.", "structure": {"cell": {"a": 8.911, "b": 5.283, "c": 7.941, "beta": 94.94}, "sites": [["Rb", "2e", 0, 0.1999, 0.25], ["Pu", "2f", 0.5, 0.1268, 0.25], ["S", "4g", 0.2765, 0.305, 0.8441], ["O", "4g", 0.1378, 0.2923, 0.9257], ["O", "4g", 0.274, 0.1348, 0.6945], ["O", "4g", 0.3084, 0.4317, 0.2937], ["O", "4g", 0.4112, 0.211, 0.9568]], "relaxed_in": "r²SCAN+U (U = 1 eV on Pu)", "starting_structure": "a guess, made by putting other elements into another crystal's structure, and relaxing or resizing it with learned potentials"}, "values": {"mean_charges_e": {"Rb": 0.92, "Pu": 2.3, "S": 4.07, "O": -1.42}, "mean_basin_volumes_Å3": {"Rb": 26.8, "Pu": 17.9, "S": 3.6, "O": 16.6}}, "ground_state": {"method": "r²SCAN+U", "program": "our DFT code", "energy_above_hull_meV_per_atom": 0, "magnetic_order": "antiferromagnetic"}, "notes_on_the_results": {"notes": ["The remaining notes are on the crystal's structure and ground state.", "The ground state's moments on plutonium are the spins alone, without the orbital moments that spin–orbit coupling brings. The real moments on plutonium, and their order, may be quite different, or they may vanish.", "The ground state's band edges weren't searched for again with spin–orbit coupling, so its gap with that may be too wide."]}, "run_times": {"this_property": ["Our DFT code, r²SCAN+U single point with Bader charges (48 atoms, 60 k-points, spin-polarised): 1.8 min on 16 vCPUs (AMD EPYC)."]}}